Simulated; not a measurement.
{"property": "core-level binding energies and their shifts (XPS)", "surface": "hydroxylated α-Al₂O₃(0001), with 15.3 bridging OH per nm²", "species": "AlF3 (aluminium trifluoride), adsorbed whole. Its Al is bonded to 1 O of the surface. It accepts 3 hydrogen bonds.", "structure_from": "r²SCAN+rVV10 in our DFT code relaxed it, after a search with a learned potential. It's the lowest structure found in which the adsorbate stays whole, and its reactions, which may lead lower, weren't searched for. In that functional it lies at -2.88 eV from the clean slab and the free adsorbate.", "series": ["Core levels after adsorption of compounds of Al on hydroxylated α-Al₂O₃(0001), with 15.3 bridging OH per nm², changing the ligands", "Core levels after adsorption of the compounds MF3 on hydroxylated α-Al₂O₃(0001), with 15.3 bridging OH per nm², changing the central atom M", "Core levels after adsorption of AlF3 on the metals, nitrides and oxides that meet in selective deposition, changing the surface"], "slab": "The slab was cut from the bulk crystal, with 4 Al–O₃–Al layers, of which the lowest is held. Each outer Al was replaced by three H. Its back is bare and relaxed. Here its cell has 50 Al, 84 O, 21 H and 3 F in all, on 1.37 nm², which makes 0.73 of the added species per nm².", "definition": "A binding energy is the energy that takes one electron out of that atom's core shell, with the other electrons relaxed and the nuclei held, as in the main line of an X-ray photoelectron spectrum (XPS). It counts from the clean face's vacuum level, with the substrate's own lines held where they are on the clean face, as spectra are aligned in practice. A measured spectrum counts from the sample's Fermi level, and so lies several eV lower, so it's the distances between the lines here, the substrate's included, that compare with one. A shift is this line less the other, so that a positive one is a higher binding energy. Its initial-state part is the change in the depth of the shell's Kohn–Sham level without a hole, and its final-state part is the rest, which is negative where the hole is better screened. Satellites, multiplets and vibrations are left out.", "method": "Plane-wave PAW DFT in VASP 6.6.1, in r²SCAN, HSE06 and PBEsol, all on that one structure, with a cutoff of 450 eV, real-space projectors, Gaussian smearing of 0.05 eV, the Γ point, and the Coulomb kernel cut off across the vacuum. The PAW files are Al_GW, O, H and F. Each energy is the difference of two self-consistent total energies, with and without the hole (ΔSCF). The hole is spherical and has no spin, and the rest of the core is frozen. The runs have no spin. The electron leaves the slab. Our own classical correction turns the thin slab, with a hole in every cell, into a thick solid with one hole. It treats the hole as a charge in a layered dielectric (after Komsa and Pasquarello, Phys. Rev. Lett. 110, 095505, 2013), whose permittivity is the slab's own answer to a field in r²SCAN. With a hole the bands' fillings are held, with few or no empty bands, so VASP's warnings of too few bands and of their order are expected. The energy is minimised until a step gains under 3 meV, or for at most 16 steps (twice, if those still gain over 30), in PBEsol from the ground state's orbitals, and then in each other functional from the last one's. That aims at the state which grows out of the ground state, though where the hole pulls an empty level down, electrons can drift into it. Charges are Bader's, from critic2, and count the hole's own. They're only a rough guide to a shift, since a hole makes its atom's basin swell, and the border between two atoms of one element moves easily. So a species' gain of Bader electrons overstates what the hole draws from the slab, most of all where its atom is bonded to the surface. A bond here is a distance within about 0.4 Å of the sum of two covalent radii.", "scale": "The calculation gives only differences, so each functional is made to match one measured line of each element, which no shift depends on: Al 2p3/2 at 72.7 eV from the Fermi level in aluminium (as given by Preobrajenski et al., 2021), with HSE06 made to match r²SCAN on AlCl3 gas instead; F 1s at 694.31 eV in HF gas (as given by Beach, 1985); O 1s at 539.9 eV in H2O gas (as given by Ozaki et al., 2016). ", "known_errors": "Our lab check was on OH, water and small molecules on oxides, half of them on TiO₂. r²SCAN missed 14 measured shifts between two lines of one element in one sample by 0.30 eV on average, or 11% of their mean size (HSE06 by 0.31 eV and PBEsol by 0.29 eV), and by 1.1 at most, and had the right sign in 14 of the 14 of 0.2 eV or more. It missed 4 distances between lines of unlike elements by 0.34 eV on average, or 0.16% (HSE06 by 0.26 eV and PBEsol by 0.53 eV), and by 0.5 at most. That met our own marks. It had no case like this one, with such a species on this sort of substrate, so these values' errors may be larger. The scale of Al is set in a metallic crystal, and carries over to other materials less well. On such scales r²SCAN's binding energies of gases were off from measurements by -0.1 to +0.1 eV for Sn, -1.2 to -0.3 eV for Ti, -1.1 to -0.3 eV for Cr, +0.3 to +0.4 eV for Fe and +0.2 to +0.9 eV for Co (at most 0.3%), and no other element was tested. A distance between such a line and another element's has that error too, and shifts between like compounds should be surer. On the molecules by which we chose the PAW files, r²SCAN's shifts differed on average from those of all-electron PySCF, whose whole core relaxes, by 0.15 eV for Al (6%; 6 molecules; 0.09 eV in the final-state part alone), 0.03 eV for F (3%; 8 molecules; 0.01 eV in the final-state part alone) and 0.03 eV for O (2%; 8 molecules; 0.05 eV in the final-state part alone). In tests on a few insulators and semiconductors, a line moved by 0.03 eV on average and 0.16 at most with the holes twice as far apart, at the same coverage (21 holes, in PBEsol); by 0.03 eV on average and 0.10 at most with a thicker slab (9 holes, in PBEsol); by 0.01 eV on average and 0.08 at most with a finer k-mesh (15 holes, in PBEsol); by 0.03 eV on average and 0.13 at most with a cutoff of 600 eV and exact projectors (9 holes, in r²SCAN). Between our thin slabs of one compound, the distance of the substrate's own lines from each other varies by up to about 0.4 eV (0.7 in SrTiO₃). No shift of a surface species from a free molecule was checked against measurements, and such a one also has the error of the face's vacuum level. The lines are for this coverage, and include the field of the species in the other cells. In three PBEsol tests outside metals, a quarter of the coverage moved a line by 0.14 to 0.37 eV, or 14 to 27% of the species' change to the vacuum level. A line also depends on its structure: bonds 0.02 Å shorter moved one molecule's Hf 4f by 0.22 eV.", "substrate": {"about": "Its own lines are of a hole on one atom near the clean slab's middle, which is only 4 Å under its outermost atoms, moved by their initial-state shifts to the mean of that element's atoms there.", "binding_energy_eV": {"Al 2p3/2": {"r²SCAN": 77.52, "HSE06": 77.42, "PBEsol": 77.28}, "O 1s": {"r²SCAN": 534.24, "HSE06": 534.16, "PBEsol": 534.34}}, "standard_deviation_of_those_atoms'_levels_in_r²SCAN_eV": {"Al": 0.13, "O": 0.04}, "electronic_permittivity_in_the_slab's_middle_in_r²SCAN": 3.1, "change_of_the_vacuum_level_from_the_clean_face's_in_r²SCAN_eV": 0.97}, "lines": [{"line": "Al 2p3/2", "atom": "Al1", "which_is": "Al in AlF3, bonded to 3 F, and to O of the surface", "atoms_like_it_with_itself": 1, "bond_lengths_ang": {"F": [1.67, 1.67, 1.68], "surface O": [1.82]}, "height_over_the_clean_face's_outermost_heavy_atom_ang": 1.9, "binding_energy_eV": {"r²SCAN": 79.5, "HSE06": 79.49, "PBEsol": 79.29}, "shifts": [{"from": "the substrate's own line", "eV": {"r²SCAN": 1.98, "HSE06": 2.08, "PBEsol": 2.01}, "initial-state_part_in_r²SCAN_eV": 0.87, "final-state_part_in_r²SCAN_eV": 1.11}, {"from": "free AlF3's Al bonded to 3 F", "eV": {"r²SCAN": -4.05, "HSE06": -4.12, "PBEsol": -4.08}, "initial-state_part_in_r²SCAN_eV": -2.45, "final-state_part_in_r²SCAN_eV": -1.6}], "in_r²SCAN": {"bader_charge_without_and_with_the_hole_e": [2.51, 3.06], "species'_gain_of_bader_electrons_with_the_hole": 0.19, "correction_for_the_hole's_images_already_included_eV": 2.43}}, {"line": "F 1s", "atom": "F2", "which_is": "F in AlF3, bonded to Al", "atoms_like_it_with_itself": 3, "bond_lengths_ang": {"Al": [1.67]}, "height_over_the_clean_face's_outermost_heavy_atom_ang": 2.4, "binding_energy_eV": {"r²SCAN": 690.0, "HSE06": 689.91, "PBEsol": 689.99}, "shifts": [{"from": "free AlF3's F bonded to Al", "eV": {"r²SCAN": -3.13, "HSE06": -3.19, "PBEsol": -3.16}, "initial-state_part_in_r²SCAN_eV": -1.87, "final-state_part_in_r²SCAN_eV": -1.26}], "in_r²SCAN": {"bader_charge_without_and_with_the_hole_e": [-0.86, 0.01], "species'_gain_of_bader_electrons_with_the_hole": 0.09, "range_of_the_like_atoms'_initial-state_shifts_from_this_one_eV": [-0.17, 0.28], "correction_for_the_hole's_images_already_included_eV": 2.49}}, {"line": "O 1s", "atom": "O3", "which_is": "surface O bonded to H and 2 Al, and to Al of the species", "atoms_like_it_with_itself": 1, "bond_lengths_ang": {"H": [0.99], "Al": [1.91, 2.15], "species Al": [1.82]}, "hydrogen_bonds": ["donated to O, 1.98 Å from the H", "donated to O, 2.02 Å from the H"], "height_over_the_clean_face's_outermost_heavy_atom_ang": 0.1, "binding_energy_eV": {"r²SCAN": 537.04, "HSE06": 536.98, "PBEsol": 536.96}, "shifts": [{"from": "the substrate's own line", "eV": {"r²SCAN": 2.8, "HSE06": 2.83, "PBEsol": 2.62}, "initial-state_part_in_r²SCAN_eV": 2.08, "final-state_part_in_r²SCAN_eV": 0.72}], "in_r²SCAN": {"bader_charge_without_and_with_the_hole_e": [-1.56, -0.97], "correction_for_the_hole's_images_already_included_eV": 2.2}}], "agreement_of_the_functionals": {"shifts_whose_sign_they_agree_on": 4, "shifts_whose_sign_they_disagree_on": 0, "their_mean_span": "0.11 eV, or 4% of the shifts' mean size"}, "clean_face's_top_atoms'_binding_energies_in_r²SCAN_eV": ["O bonded to H and 2 Al, 0.0 Å deep: 535.89", "Al bonded to 6 O, 0.9 Å deep: 77.47", "Al bonded to 6 O, 1.2 Å deep: 77.80", "O bonded to 4 Al, 2.2 Å deep: 534.48"], "structure": {"about": "In Å, with z along the outward normal. The atoms with lines are numbered, and the rest of the species and the slab's nearest atoms follow.", "cell_ang": [[12.576, 0.0, 0.0], [-6.288, 10.891, 0.0], [0.0, 0.0, 20.0]], "atoms": ["Al1 0.00 0.00 0.00", "F2 0.47 -1.53 0.49", "O3 0.06 0.02 -1.82", "F 1.05 1.20 0.48", "F -1.58 0.39 0.42", "H 0.80 0.64 -2.02", "H -2.52 -0.14 -1.04", "Al 0.35 -1.57 -2.84", "H -1.72 1.86 -1.02", "H 1.19 2.63 -1.04", "Al -1.51 0.55 -3.18", "H 2.01 -1.94 -1.04", "H -0.41 -2.87 -1.04", "O -1.70 2.00 -1.97", "H 3.05 0.25 -1.04", "O 1.45 -0.58 -4.04", "O -1.04 -1.05 -4.03", "O -2.62 -0.42 -1.96", "O 1.88 -2.01 -1.98", "O 2.77 0.46 -1.94", "O -0.78 -2.63 -1.90", "O -0.29 1.66 -4.05", "O 0.98 2.66 -1.98", "Al -0.56 3.14 -2.78", "Al 3.06 -1.03 -3.12", "Al 1.24 1.05 -4.92"]}, "run_times": ["the ground state of a slab in VASP, in PBEsol and then r²SCAN and then HSE06, with its answer to a field (158 atoms): 1,210 s on 16 vCPUs (AMD EPYC).", "a core hole of a slab in VASP, in PBEsol and then r²SCAN and then HSE06, 3 runs (158 atoms): 683 to 896 s each on 16 vCPUs (AMD EPYC)."]}